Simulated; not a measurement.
{"formula": "BaTeS3", "space_group": "Pnma", "property": "orbital make-up of the electronic states", "method": {"name": "r²SCAN+rVV10, with Löwdin's projections of the states", "program": "our DFT code", "known_error": "In our tests on 61 crystals, our DFT code and VASP agreed within 0.05 eV on a centre and 1 point on a share nine times in ten, but another choice of orbitals often changes a share by 10 to 60% of itself, and typically moves a centre by 0.1 eV, or by 0.3 for an early metal's d and 0.7 for a metal's p."}, "notes": ["Our DFT code projects the states on free atoms' orbitals, made orthogonal by Löwdin's method, and our own script averages over energy, so counts and shares are approximate.", "A shell's centre is the mean energy of the middle 80% of its filled states, over all its element's atoms, and its marks are the means around their 10% and 90% points. Its count includes its share of the bonds, so a formally empty shell has one too.", "Energies are from the valence-band top, and states are counted down to −17 eV. A shell may have gaps between its marks, so its centre is a mean and needn't be a level. Weight in a distant band can pull a mark far out, and the centre too.", "The shares of the highest filled and the lowest empty state are means over any states that are degenerate with them. Those within 0.3 eV can differ, since a flatter band nearby can outweigh that state.", "The rest of the states lies in shells that aren't named, such as most elements' outer s, or in no orbital, as between the atoms. Most metals' empty p shells aren't projected on, so their neighbours' counts and shares take in part of that weight.", "The empty d shell of Ba is projected on for the shares, and not for the counts.", "The d shell of Ba is wide enough to take in part of the neighbours' states, so its weight in the filled states can be too high.", "These states are calculated without spin–orbit coupling, which would split Ba 5p and Te 5p.", "The remaining notes are on the crystal's structure and ground state.", "The gap in r²SCAN+rVV10 is typically 20 to 30% too narrow, by our tests."], "values": {"filled_shells": {"Ba 5p": {"electrons_per_atom": 6.0, "centre_eV": -12.26, "lower_mark_eV": -12.8, "upper_mark_eV": -11.7}, "Te 5s": {"electrons_per_atom": 1.8, "centre_eV": -11.58, "lower_mark_eV": -14.9, "upper_mark_eV": -4.1}, "Te 5p": {"electrons_per_atom": 3.2, "centre_eV": null, "lower_mark_eV": null, "upper_mark_eV": -1.9}, "S 3p": {"electrons_per_atom": 4.9, "centre_eV": -1.95, "lower_mark_eV": -5.0, "upper_mark_eV": -0.6}}, "shares_within_0.3_eV_of_the_valence_band_top_percent": {"S 3p": 76, "Te 5p": 9, "Te 5s": 8, "Ba 5d": 4, "the rest": 3}, "shares_within_0.3_eV_of_the_conduction_band_bottom_percent": {"Te 5p": 38, "S 3p": 31, "Ba 5d": 14, "Te 5s": 6, "the rest": 12}, "shares_of_the_highest_filled_state_percent": {"S 3p": 77, "Te 5s": 8, "Te 5p": 7, "Ba 5d": 5, "the rest": 2}, "shares_of_the_lowest_empty_state_percent": {"Te 5p": 36, "S 3p": 31, "Ba 5d": 15, "Te 5s": 8, "the rest": 11}}, "structure": {"cell": {"a": 7.441, "b": 6.913, "c": 10.972}, "sites": [["Ba", "4c", 0.2447, 0.25, 0.0869], ["Te", "4c", 0.477, 0.25, 0.7552], ["S", "4c", 0.1302, 0.25, 0.5552], ["S", "8d", 0.1235, 0.5139, 0.8416]], "relaxed_in": "r²SCAN+rVV10", "starting_structure": "a calculated one from the Materials Project"}, "ground_state": {"method": "r²SCAN+rVV10", "program": "our DFT code", "energy_above_hull_meV_per_atom": 0, "magnetic_order": "none"}, "notes_on_the_results": {"notes": ["Part of Te 5p lies far down, among the s bands, which pull its lower mark down to −12.2 eV, and can pull its centre too, which comes out at −4.98 eV, so neither is given as a value.", "The highest energy at which Ba 5p holds most of the states is −12.22 eV, and the next band begins 0.10 eV above that."]}, "run_times": {"this_property": ["Our DFT code, r²SCAN+rVV10 single point with density of states, 2 runs (20 atoms, 48 k-points, 320-point k-mesh for the density of states): 69 to 75 s each on 16 vCPUs.", "Of these, the runs added for the analysis of the shells used 20 vCPU-minutes.", "Of these, the runs added for the analysis of the band edges used 18 vCPU-minutes."]}}